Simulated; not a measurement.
{"formula": "Rb2CaPbBi2", "space_group": "Ibam", "property": "Bader charges", "method": {"name": "r²SCAN+rVV10, with Bader's analysis of the density", "program": "our DFT code", "known_error": "In our tests on over 100 crystals, our DFT code's and VASP's mean charges of an element differed by 0.01 e in the median, and by about 0.3 e at most, in perchlorates, where our DFT code's match a calculation with all the electrons."}, "notes": ["A Bader charge is not an oxidation state: in a salt it's usually smaller, and in an alloy it also counts how the atoms share the space.", "Our own script averages the atoms' charges, and gives any maximum of the density on a bond between two like atoms of a non-metal or metalloid to those atoms.", "The values leave out spin–orbit coupling.", "The remaining notes are on the crystal's structure and ground state.", "The ground state's two gaps alone don't show whether spin–orbit coupling has inverted the bands.", "Without spin–orbit coupling, the gap in r²SCAN+rVV10 of a compound of Pb, Bi or Po can be far wider than the real one, as it is in PbTe and Bi₂Te₃.", "With spin–orbit coupling a gap in r²SCAN+rVV10 is usually too narrow, unless the bands are inverted, so it needn't be nearer the real one than the gap without."], "structure": {"cell": {"a": 7.491, "b": 17.464, "c": 7.655}, "sites": [["Rb", "8j", 0.2264, 0.3231, 0], ["Ca", "4a", 0, 0, 0.25], ["Pb", "4b", 0.5, 0, 0.25], ["Bi", "8j", 0.2403, 0.1061, 0]], "relaxed_in": "r²SCAN+rVV10", "starting_structure": "a calculated one from the Alexandria database"}, "values": {"mean_charges_e": {"Rb": 0.73, "Ca": 1.34, "Pb": 0.1, "Bi": -1.45}, "mean_basin_volumes_Å3": {"Rb": 34.5, "Ca": 17.3, "Pb": 35.8, "Bi": 63.9}}, "ground_state": {"method": "r²SCAN+rVV10", "program": "our DFT code", "energy_above_hull_meV_per_atom": 26, "magnetic_order": "none"}, "run_times": {"this_property": ["Our DFT code, r²SCAN+rVV10 single point with Bader charges (12 atoms, 75 k-points): 57 s on 4 vCPUs (Intel Xeon)."]}}